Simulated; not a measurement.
{"formula": "KPrSiS4", "space_group": "P2_1", "property": "infrared spectrum", "method": {"name": "r²SCAN+rVV10, from the harmonic vibrations at Γ and the Born charges, with the response to a field in r²SCAN", "program": "our DFT code", "known_error": "In our tests of r²SCAN on 200 measured infrared and Raman lines of 41 crystals, half of the frequencies were within 1.6% and nine in ten within 7%, soft ones worst, but no intensity was compared with a measurement; none of those tests used our PAW files with 4f in the core."}, "notes": ["By symmetry, the optical modes are 20A + 19B, seen in both Raman and infrared spectra.", "Only a few kinds of bond are examined in naming a mode's motion, so it may also stretch others.", "The lines are at their harmonic, transverse frequencies. Stability away from Γ wasn't calculated. Intensities are areas, averaged over directions and for a mole of the formula as it's written. A relative one has the largest as 100. Brackets give the direction of the field that is absorbed. Only the main shares of the kinetic energy are given.", "The remaining notes are on the crystal's structure and ground state.", "Pr is calculated as trivalent, with its 4f electrons held in the core, so their moment and levels are left out. Its PAW file is pslibrary's, regenerated with an added f projector that was set by agreement with VASP.", "The gap in r²SCAN+rVV10 is usually too narrow, but the 4f levels that are left out, above all Pr's and Tb's, can really lie inside a wide gap, and make the real one narrower still."], "structure": {"cell": {"a": 6.523, "b": 6.617, "c": 8.574, "beta": 107.72}, "sites": [["K", "2a", 0.2223, 0, 0.4324], ["Pr", "2a", 0.2706, 0.0132, 0.9487], ["Si", "2a", 0.2864, 0.4885, 0.1879], ["S", "2a", 0.0917, 0.4878, 0.3423], ["S", "2a", 0.1018, 0.456, 0.9367], ["S", "2a", 0.4834, 0.7506, 0.2221], ["S", "2a", 0.4847, 0.75, 0.7655]], "relaxed_in": "r²SCAN+rVV10", "starting_structure": "a calculated one from the Open Quantum Materials Database"}, "values": {"infrared_active_lines": 39, "strongest_line_cm-1": 567, "its_intensity_km_per_mol": 507, "total_intensity_km_per_mol": 2234, "highest_polar_longitudinal_frequency_cm-1": 596, "lines": [{"frequency_cm-1": 73, "symmetry": "A (∥ b)", "relative_intensity": 4, "raman_active": true, "kinetic_energy": "K 39%, Pr 33%, S 26%"}, {"frequency_cm-1": 77, "symmetry": "A (∥ b)", "relative_intensity": 5, "raman_active": true, "kinetic_energy": "Pr 36%, S 33%, K 28%"}, {"frequency_cm-1": 78, "symmetry": "B (⊥ b)", "relative_intensity": 1, "raman_active": true, "kinetic_energy": "K 76%, Pr 17%"}, {"frequency_cm-1": 80, "symmetry": "A (∥ b)", "relative_intensity": 10, "raman_active": true, "kinetic_energy": "K 55%, S 28%"}, {"frequency_cm-1": 83, "symmetry": "B (⊥ b)", "relative_intensity": 0, "raman_active": true, "kinetic_energy": "Pr 47%, K 45%"}, {"frequency_cm-1": 88, "symmetry": "B (⊥ b)", "relative_intensity": 0, "raman_active": true, "kinetic_energy": "S 37%, K 34%, Pr 23%"}, {"frequency_cm-1": 90, "symmetry": "A (∥ b)", "relative_intensity": 4, "raman_active": true, "kinetic_energy": "Pr 62%, S 26%"}, {"frequency_cm-1": 94, "symmetry": "A (∥ b)", "relative_intensity": 0, "raman_active": true, "kinetic_energy": "K 45%, Pr 35%, S 16%"}, {"frequency_cm-1": 116, "symmetry": "B (⊥ b)", "relative_intensity": 0, "raman_active": true, "kinetic_energy": "S 49%, K 31%, Pr 16%"}, {"frequency_cm-1": 117, "symmetry": "A (∥ b)", "relative_intensity": 0, "raman_active": true, "kinetic_energy": "K 59%, S 34%"}, {"frequency_cm-1": 124, "symmetry": "A (∥ b)", "relative_intensity": 0, "raman_active": true, "kinetic_energy": "S 68%, K 30%", "motion": "turns SiS₄ groups"}, {"frequency_cm-1": 134, "symmetry": "B (⊥ b)", "relative_intensity": 14, "raman_active": true, "kinetic_energy": "K 75%, S 16%"}, {"frequency_cm-1": 137, "symmetry": "B (⊥ b)", "relative_intensity": 3, "raman_active": true, "kinetic_energy": "S 76%"}, {"frequency_cm-1": 148, "symmetry": "A (∥ b)", "relative_intensity": 0, "raman_active": true, "kinetic_energy": "S 55%, Si 24%, K 19%", "motion": "shifts SiS₄ groups"}, {"frequency_cm-1": 155, "symmetry": "B (⊥ b)", "relative_intensity": 28, "raman_active": true, "kinetic_energy": "S 48%, Pr 33%, Si 17%"}, {"frequency_cm-1": 162, "symmetry": "B (⊥ b)", "relative_intensity": 5, "raman_active": true, "kinetic_energy": "S 76%", "motion": "turns SiS₄ groups"}, {"frequency_cm-1": 164, "symmetry": "A (∥ b)", "relative_intensity": 3, "raman_active": true, "kinetic_energy": "S 64%, Pr 28%", "motion": "stretches Pr–S"}, {"frequency_cm-1": 165, "symmetry": "B (⊥ b)", "relative_intensity": 44, "raman_active": true, "kinetic_energy": "S 51%, Pr 38%", "motion": "stretches Pr–S"}, {"frequency_cm-1": 171, "symmetry": "A (∥ b)", "relative_intensity": 13, "raman_active": true, "kinetic_energy": "S 65%, Pr 22%", "motion": "stretches Pr–S"}, {"frequency_cm-1": 185, "symmetry": "A (∥ b)", "relative_intensity": 5, "raman_active": true, "kinetic_energy": "S 87%", "motion": "turns SiS₄ groups"}, {"frequency_cm-1": 188, "symmetry": "B (⊥ b)", "relative_intensity": 3, "raman_active": true, "kinetic_energy": "S 97%", "motion": "turns SiS₄ groups"}, {"frequency_cm-1": 203, "symmetry": "A (∥ b)", "relative_intensity": 3, "raman_active": true, "kinetic_energy": "S 94%", "motion": "bends SiS₄ groups"}, {"frequency_cm-1": 220, "symmetry": "B (⊥ b)", "relative_intensity": 1, "raman_active": true, "kinetic_energy": "S 94%", "motion": "bends SiS₄ groups"}, {"frequency_cm-1": 225, "symmetry": "A (∥ b)", "relative_intensity": 14, "raman_active": true, "kinetic_energy": "S 86%", "motion": "bends SiS₄ groups"}, {"frequency_cm-1": 234, "symmetry": "B (⊥ b)", "relative_intensity": 0, "raman_active": true, "kinetic_energy": "S 88%", "motion": "bends SiS₄ groups"}, {"frequency_cm-1": 246, "symmetry": "A (∥ b)", "relative_intensity": 7, "raman_active": true, "kinetic_energy": "S 92%", "motion": "bends SiS₄ groups"}, {"frequency_cm-1": 259, "symmetry": "B (⊥ b)", "relative_intensity": 10, "raman_active": true, "kinetic_energy": "S 95%", "motion": "bends SiS₄ groups"}, {"frequency_cm-1": 272, "symmetry": "B (⊥ b)", "relative_intensity": 19, "raman_active": true, "kinetic_energy": "S 85%", "motion": "bends SiS₄ groups"}, {"frequency_cm-1": 274, "symmetry": "A (∥ b)", "relative_intensity": 1, "raman_active": true, "kinetic_energy": "S 89%", "motion": "bends SiS₄ groups"}, {"frequency_cm-1": 293, "symmetry": "A (∥ b)", "relative_intensity": 0, "raman_active": true, "kinetic_energy": "S 90%", "motion": "bends SiS₄ groups"}, {"frequency_cm-1": 298, "symmetry": "B (⊥ b)", "relative_intensity": 16, "raman_active": true, "kinetic_energy": "S 88%", "motion": "bends SiS₄ groups"}, {"frequency_cm-1": 406, "symmetry": "A (∥ b)", "relative_intensity": 0, "raman_active": true, "kinetic_energy": "S 99%", "motion": "stretches Si–S symmetrically"}, {"frequency_cm-1": 407, "symmetry": "B (⊥ b)", "relative_intensity": 2, "raman_active": true, "kinetic_energy": "S 100%", "motion": "stretches Si–S symmetrically"}, {"frequency_cm-1": 511, "symmetry": "A (∥ b)", "relative_intensity": 74, "raman_active": true, "kinetic_energy": "Si 62%, S 38%", "motion": "stretches Si–S antisymmetrically"}, {"frequency_cm-1": 513, "symmetry": "B (⊥ b)", "relative_intensity": 4, "raman_active": true, "kinetic_energy": "Si 61%, S 38%", "motion": "stretches Si–S antisymmetrically"}, {"frequency_cm-1": 523, "symmetry": "A (∥ b)", "relative_intensity": 5, "raman_active": true, "kinetic_energy": "Si 63%, S 37%", "motion": "stretches Si–S antisymmetrically"}, {"frequency_cm-1": 531, "symmetry": "B (⊥ b)", "relative_intensity": 39, "raman_active": true, "kinetic_energy": "Si 62%, S 37%", "motion": "stretches Si–S antisymmetrically"}, {"frequency_cm-1": 565, "symmetry": "A (∥ b)", "relative_intensity": 0, "raman_active": true, "kinetic_energy": "Si 66%, S 34%", "motion": "stretches Si–S antisymmetrically"}, {"frequency_cm-1": 567, "symmetry": "B (⊥ b)", "relative_intensity": 100, "raman_active": true, "kinetic_energy": "Si 67%, S 33%", "motion": "stretches Si–S antisymmetrically"}]}, "ground_state": {"method": "r²SCAN+rVV10", "program": "our DFT code", "energy_above_hull_meV_per_atom": 0, "magnetic_order_without_4f_moments": "none"}, "notes_on_the_results": {"notes": ["The Born charges, as means over directions and each element's atoms, are 1.34 for K, 3.45 for Pr, 2.30 for Si and −1.77 for S. A line's dipole needn't follow from the mean Born charges, since their principal values run from 1.15 to 1.71 for K, from 2.30 to 4.38 for Pr, from 1.47 to 3.01 for Si and from −2.51 to −1.03 for S."]}, "run_times": {"this_property": ["Our DFT code, r²SCAN+rVV10 finite-difference Γ-point phonons with their ground state (14 atoms, 48 k-points): 24 min on 16 vCPUs (AMD EPYC).", "Our DFT code, r²SCAN DFPT permittivity and Born charges with their ground state (14 atoms, 48 k-points, 128-point k-mesh for the field's response in a reduced basis, 384-point k-mesh for the sum of the electric susceptibility): 1.9 min on 16 vCPUs (AMD EPYC).", "Together these used 6.8 vCPU-hours."]}}